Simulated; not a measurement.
{"formula": "Ba2CoWO6", "space_group": "Fm-3m", "property": "band gap and magnetic moments under pressure", "method": {"name": "r²SCAN+U (U = 2.3 eV on Co and 3 eV on W), from cells of slightly less and more volume with the shape and atoms relaxed, at 0 K", "program": "dft", "known_error": "In our tests of r²SCAN on nine mostly stiff crystals without moments, the gap's dE/d ln V was on average 1.0 eV from the measured one and its dE/dP 7 meV per GPa, though a soft crystal's error per GPa can be many times that, and those tests say nothing of a magnet's slopes."}, "notes": ["The slopes leave out spin–orbit coupling, which can change them.", "The remaining notes are on the crystal's structure and ground state.", "In our tests on oxides, the gap in r²SCAN with a U missed measured ones by 0.5 eV on average, and was about as often too wide as too narrow.", "r²SCAN+U can choose the wrong magnetic order, or give one to a crystal that really has none."], "structure": {"cell": {"a": 8.126}, "sites": [["Ba", "8c", 0.25, 0.25, 0.25], ["Co", "4a", 0, 0, 0], ["W", "4b", 0.5, 0.5, 0.5], ["O", "24e", 0.2627, 0, 0]], "relaxed_in": "r²SCAN+U (U = 2.3 eV on Co and 3 eV on W)", "starting_structure": "a measured one from the Crystallography Open Database"}, "values": {"gap_slope_with_pressure_meV_per_GPa": -25.2, "gap_slope_with_log_volume_eV": 3.57, "least_direct_gap_slope_with_log_volume_eV": 3.13, "log_moment_slope_with_log_volume": -0.01, "hydrostatic_bulk_modulus_GPa": 141}, "ground_state": {"method": "r²SCAN+U", "program": "dft", "energy_above_hull_meV_per_atom": 0, "band_gap_eV": 2.71, "band_gap_with_spin_orbit_eV": 2.7, "magnetic_order": "antiferromagnetic"}, "notes_on_the_results": {"notes": ["With 2% less and more volume (steps of 0.02 in ln V), and the shape and atoms relaxed, in the same magnetic order, the pressure changes by +2.97 and −2.68 GPa, which is a bulk modulus of 141 GPa.", "The r²SCAN+U gap changes by −74 meV when squeezed and by +69 meV when stretched, so dE/d ln V is 3.57 eV and dE/dP is −25.2 meV per GPa.", "The least direct gap changes by −64 meV when squeezed and by +61 meV when stretched, so its dE/d ln V is 3.13 eV and its dE/dP is −22.2 meV per GPa.", "The integral of the spin density's size, which is 0.30 μB per atom, changes by +0.02% when squeezed and by −0.02% when stretched, so d ln m/d ln V is −0.01."]}, "run_times": {"this_property": ["r²SCAN+U relaxation in a fixed cell, 7 runs (20 atoms, 160 k-points, spin-polarised): from 25 s (1 step) to 2.7 min (3 steps) on 16 vCPUs (AMD EPYC), summing to 8.9 min.", "r²SCAN+U single point with band energies, 3 runs (20 atoms, 160 k-points, spin-polarised): from 23 s to 29 s (both of those: bands at 43 k-points) on 16 vCPUs (AMD EPYC), summing to 79 s.", "Together these used 2.7 vCPU-hours."]}}